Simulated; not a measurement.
{"formula": "FePd9Al2", "space_group": "P4/mmm", "property": "magnetocrystalline anisotropy and orbital moments", "method": {"name": "r²SCAN with spin–orbit coupling, in the projected form, by second variation, summed by tetrahedra", "program": "dft", "known_error": "On 20 ferromagnetic metals in our tests, given their measured structures and orders, it had the measured easy direction for 16 and the anisotropy constant within a factor of two for 10, but another order can reverse its sign. r²SCAN has no unique form for spins that can tilt. On 60 random magnets with small cells, in the DFT code but with smearing, older PAW data and coarser k-meshes, the spin–orbit part in its multicollinear form, which we trust less, differed from the projected form's by a median of 21%, and had the other sign for 6. In the projected form, second variation came within 10% of self-consistent runs for 56 of the 58 of those that had both."}, "notes": ["The anisotropy is for 0 K, and includes the dipolar energy. We haven't tested the orbital moments against measurements.", "An element's sites are numbered as they come in the structure.", "The remaining notes are on the crystal's structure and ground state.", "r²SCAN puts the magnetic metals Cr, Fe and Co too low in energy beside many of their compounds, so one that has been made can seem unstable, most of all where that element is among its competing phases.", "r²SCAN can give a metal moments that are too large, or that the real one lacks, and can choose the wrong order."], "values": {"anisotropy_constant_MJ_per_m3": -0.07, "anisotropy_energy_meV_per_magnetic_atom": -0.076, "easy_plane_at_right_angles_to": "c", "direction_is_clear_of_the_k_point_error": true, "orbital_moments_μB": {"spins along c": {"Fe": 0.057, "Pd1": 0.03, "Pd3": 0.002, "Pd4": 0.02}, "spins along a": {"Fe": 0.057, "Pd1": 0.028, "Pd3": 0.004, "Pd4": 0.019}}}, "structure": {"cell": {"a": 3.88, "c": 11.532}, "sites": [["Fe", "1a", 0, 0, 0], ["Pd", "1c", 0.5, 0.5, 0], ["Pd", "2e", 0, 0.5, 0.5], ["Pd", "2h", 0.5, 0.5, 0.3327], ["Pd", "4i", 0, 0.5, 0.1656], ["Al", "2g", 0, 0, 0.3341]], "relaxed_in": "r²SCAN", "starting_structure": "a calculated one, made by putting other elements into a structure from the Materials Project or the Crystallography Open Database and relaxing it with the learned potential PET-OMat"}, "ground_state": {"method": "r²SCAN", "program": "dft", "energy_above_hull_meV_per_atom": 37, "magnetic_order": "antiferromagnetic"}, "notes_on_the_results": {"notes": ["In the calculated order, spins are parallel out to 10.97 Å, and opposed in all of the Fe–Fe pairs at 11.53 Å and in none at 11.64 Å. The real crystal's pattern can be another.", "Spin–orbit coupling is added to the collinear state by second variation. In r²SCAN the spin moments within atomic spheres are Fe ±3.57, Pd1 ±0.29, Pd3 ±0.06, Pd4 ±0.21 μB.", "The spins lie in the plane at right angles to c. Along c they cost 0.076 meV per magnetic atom more, so K = −0.070 MJ/m³, to within about 0.008 from the k-points and how they are summed.", "In meV per magnetic atom, the energy along a less that along c is made of +0.036 from spin–orbit coupling in second variation with smearing, −0.005 from removing the smearing and −0.107 from the dipolar fields between the atoms (without a sample's shape). Half the change in each element's spin–orbit energy is Fe −0.004, Pd +0.051, Al +0.001. That splits what two elements cause together equally between them, and would add up to the first part if second order were exact.", "Orbital moments are means over a site's atoms, projected on orthogonalised (Löwdin) atomic orbitals, in second variation, and positive where parallel to the atom's spin.", "The dipolar part is summed over the spin density of the run without spin–orbit coupling. It leaves out each atom's field on itself, taking an atom to be all the points that lie nearest to it.", "In its projected form, r²SCAN sees the spin density only along the direction that is being tested, so a tilt of the spins away from that direction has no exchange field.", "The finest k-mesh has 1,296 points. The directions' energies are summed on it by tetrahedra, which have no smearing but converge more slowly with the k-mesh. The density, the spin and orbital moments and the elements' shares have a Gaussian smearing of 0.1 eV. The PAW data and the cutoff, of 561 eV, are the defaults of the DFT code."]}, "run_times": {"this_property": ["r²SCAN single point (24 atoms, 162 k-points, spin-polarised): 2.5 min on 8 vCPUs (Intel Xeon).", "NumPy and SciPy, dipolar sum over the spin density: 26 s on 8 vCPUs (Intel Xeon).", "r²SCAN single point with force-theorem magnetic anisotropy, continued from the converged state, 2 runs (24 atoms, 162 k-points, spin-polarised): 4.8 min and 17 min (1,296-point k-mesh for the non-self-consistent bands) on 8 vCPUs (Intel Xeon).", "Together these used 3.3 vCPU-hours."]}}